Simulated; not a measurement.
{"series": "surface segregation, as the dopant changes (its sublattice: cation sites; crystal: AlN; face: (0001); cover: H; with one top atom in four uncovered)", "what_changes": "the dopant", "about": "These values are gathered from the members' own records, and the series may have further members that aren't given here. A pair of members is compared in the methods that have both. The methods disagree on it if two put it in opposite orders, each by more than any stated margin, and it's otherwise too close to tell if one is within that margin. Signs are counted likewise. A percentage is null where the mean size is within the margin. Agreement between methods doesn't show that they're right.", "quantities": [{"quantity": "the segregation energy from a deep layer to the lowest site in the outermost layer of the atoms that it replaces, with any cover left in place, in eV", "methods_and_checks": ["Plane-wave PAW DFT on slabs in VASP 6.6.1, with no zero-point terms. The structures were relaxed with r²SCAN+rVV10, and any other method is a single point on those. This sort of step missed our check against measurements. Against 6 measured segregation enthalpies on Si(001) and Ge(001), r²SCAN+rVV10 was off by 0.29 eV on average (53% of their mean size), and too low in 4. On the same structures the error was 0.30 eV (53%) in HSE06-D3(BJ), 0.26 eV (47%) in rev-vdW-DF2, 0.28 eV (51%) in RPBE. Of 9 differences over 0.3 eV between those cases, r²SCAN+rVV10 had the right sign in 8, and was off by 0.39 eV (72%) on average. The references are all one laboratory's, from growth that may not have reached equilibrium, and no compound was checked. These checks, and any counts of repeated searches, are from calculations in our DFT code, another code. On our DFT code's structures for 81 cases, VASP's barriers and energies differed from that code's by a mean 0.016 eV in r²SCAN+rVV10 (1.4% of their mean size), by 0.009 eV or less in HSE06-D3(BJ) and RPBE (under 1%), and by 0.031 eV in rev-vdW-DF2 (3%). In the 38 quickest of 64 cases that were repeated whole, r²SCAN+rVV10's values differed by a median 0.013 eV (1%). But three of those searches ended with another path or site, and had values up to fourfold, or 1.5 eV, apart. RPBE has no dispersion term, so can put a state that dispersion binds, as it does a large adsorbed molecule, far too high. The methods' agreement is therefore also counted without it. "], "members": [{"member": "Ga", "r²SCAN+rVV10": -0.65, "HSE06-D3(BJ)": -0.65, "rev-vdW-DF2": -0.63, "RPBE": -0.64}, {"member": "In", "note": "Its own record lists a doubt.", "r²SCAN+rVV10": -1.28, "HSE06-D3(BJ)": -1.23, "rev-vdW-DF2": -1.19, "RPBE": -1.22}, {"member": "Y", "note": "Its own record lists a doubt.", "HSE06-D3(BJ)": -2.6, "rev-vdW-DF2": -2.55, "RPBE": -2.59}]}, {"quantity": "the segregation energy from a deep layer to the lowest site in the second outermost layer of the atoms that it replaces, with any cover left in place, in eV", "methods_and_checks": ["Plane-wave PAW DFT on slabs in VASP 6.6.1, with no zero-point terms. The structures were relaxed with r²SCAN+rVV10, and any other method is a single point on those. This sort of step missed our check against measurements. Against 6 measured segregation enthalpies on Si(001) and Ge(001), r²SCAN+rVV10 was off by 0.29 eV on average (53% of their mean size), and too low in 4. On the same structures the error was 0.30 eV (53%) in HSE06-D3(BJ), 0.26 eV (47%) in rev-vdW-DF2, 0.28 eV (51%) in RPBE. Of 9 differences over 0.3 eV between those cases, r²SCAN+rVV10 had the right sign in 8, and was off by 0.39 eV (72%) on average. The references are all one laboratory's, from growth that may not have reached equilibrium, and no compound was checked. These checks, and any counts of repeated searches, are from calculations in our DFT code, another code. On our DFT code's structures for 81 cases, VASP's barriers and energies differed from that code's by a mean 0.016 eV in r²SCAN+rVV10 (1.4% of their mean size), by 0.009 eV or less in HSE06-D3(BJ) and RPBE (under 1%), and by 0.031 eV in rev-vdW-DF2 (3%). In the 38 quickest of 64 cases that were repeated whole, r²SCAN+rVV10's values differed by a median 0.013 eV (1%). But three of those searches ended with another path or site, and had values up to fourfold, or 1.5 eV, apart. RPBE has no dispersion term, so can put a state that dispersion binds, as it does a large adsorbed molecule, far too high. The methods' agreement is therefore also counted without it. "], "members": [{"member": "Ga", "r²SCAN+rVV10": 0.01, "HSE06-D3(BJ)": 0.01, "rev-vdW-DF2": 0.0, "RPBE": 0.0}, {"member": "In", "note": "Its own record lists a doubt.", "r²SCAN+rVV10": 0.03, "HSE06-D3(BJ)": 0.06, "rev-vdW-DF2": 0.02, "RPBE": 0.02}, {"member": "Y", "note": "Its own record lists a doubt.", "r²SCAN+rVV10": 0.09, "HSE06-D3(BJ)": 0.18, "rev-vdW-DF2": 0.05, "RPBE": 0.03}], "agreement": {"margin": 0.03, "all methods but RPBE": {"on_each_member's_sign": {"agree": 1, "disagree": 0, "too_close_to_tell": 2}, "on_each_pair's_order": {"agree": 1, "disagree": 0, "too_close_to_tell": 2}}, "all methods": {"on_each_member's_sign": {"agree": 0, "disagree": 0, "too_close_to_tell": 3}, "on_each_pair's_order": {"agree": 0, "disagree": 0, "too_close_to_tell": 3}}, "HSE06-D3(BJ) against r²SCAN+rVV10": {"on_each_member's_sign": {"agree": 1, "disagree": 0, "too_close_to_tell": 2}, "on_each_pair's_order": {"agree": 2, "disagree": 0, "too_close_to_tell": 1}, "mean_difference": 0.04, "mean_absolute_difference_as_percent_of_the_mean_size": 92.3, "mean_absolute_difference_in_changes_between_members_as_percent_of_their_mean_size": 112.5}, "rev-vdW-DF2 against r²SCAN+rVV10": {"on_each_member's_sign": {"agree": 1, "disagree": 0, "too_close_to_tell": 2}, "on_each_pair's_order": {"agree": 1, "disagree": 0, "too_close_to_tell": 2}, "mean_difference": -0.02, "mean_absolute_difference_as_percent_of_the_mean_size": 46.2, "mean_absolute_difference_in_changes_between_members_as_percent_of_their_mean_size": 37.5}, "RPBE against r²SCAN+rVV10": {"on_each_member's_sign": {"agree": 0, "disagree": 0, "too_close_to_tell": 3}, "on_each_pair's_order": {"agree": 0, "disagree": 0, "too_close_to_tell": 3}, "mean_difference": -0.0267, "mean_absolute_difference_as_percent_of_the_mean_size": 61.5, "mean_absolute_difference_in_changes_between_members_as_percent_of_their_mean_size": 62.5}}}]}